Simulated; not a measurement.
{"material": "amorphous Si₈₆Ca₁₄ oxynitride with 25% N", "nominal_atomic_percent": {"Ca": 5.28, "N": 15.58, "O": 46.73, "Si": 32.41}, "how_its_cells_were_made": "The learned potential PET-MAD-S 1.6 cooled 6 melts of about 102 atoms (starting temperature 3700 to 4200 K) at 82 to 93 K/ps, with its pressure corrected to DFT's, to 45% of their starting temperature, and then to 300 K in a few ps. VASP, in r²SCAN+rVV10 without spin, then relaxed each glass's atoms and volume at 0 K. Springs kept the hot anions from pairing. So fast a quench leaves more disorder than a real glass has, and the composition may really crystallise or unmix.", "cell": "Number 2 of 6. One cell's values scatter about the glass's.", "atoms_in_the_cell": {"Ca": 6, "N": 16, "O": 48, "Si": 33}, "structure": {"method": "A learned potential's quench, last relaxed in r²SCAN+rVV10 by our DFT code.", "cubic_cell_side_angstrom": 11.342, "positions_angstrom": {"Ca": [[9.28, 9.58, 2.53], [2.06, 6.07, 3.96], [6.01, 2.44, 5.67], [7.03, 4.84, 7.73], [0.94, 9.53, 5.1], [0.84, 1.64, 8.78]], "N": [[8.73, 7.77, 7.38], [0.86, 5.2, 10.16], [2.32, 8.28, 3.28], [6.46, 5.46, 3.73], [1.78, 7.87, 10.2], [2.66, 0.74, 7.57], [9.02, 9.53, 5.0], [4.1, 4.57, 3.65], [0.03, 6.83, 8.0], [9.25, 5.07, 8.47], [4.22, 10.29, 9.4], [2.12, 7.32, 6.08], [5.84, 3.99, 9.63], [1.47, 10.81, 9.72], [6.77, 8.93, 9.29], [1.64, 3.12, 6.89]], "O": [[4.45, 2.73, 7.59], [6.56, 1.95, 3.14], [9.3, 0.77, 5.91], [6.05, 8.68, 0.6], [0.17, 9.74, 2.92], [7.56, 10.9, 2.43], [10.62, 3.09, 10.15], [7.02, 2.22, 0.31], [5.43, 4.84, 6.18], [3.36, 2.1, 2.61], [3.3, 5.66, 11.26], [10.12, 2.45, 7.78], [3.09, 3.42, 9.7], [4.78, 1.51, 9.9], [8.79, 5.94, 2.3], [4.02, 0.27, 0.71], [2.0, 9.53, 0.81], [8.57, 6.8, 4.83], [8.49, 9.31, 0.1], [10.86, 7.73, 5.59], [5.14, 6.53, 1.73], [1.66, 3.61, 4.17], [4.97, 8.87, 2.99], [4.63, 8.23, 7.54], [1.48, 3.51, 0.41], [8.02, 3.1, 6.3], [10.63, 2.99, 5.32], [8.17, 2.81, 9.4], [5.76, 3.9, 1.56], [9.62, 7.38, 9.94], [2.74, 6.17, 8.79], [4.37, 6.96, 4.66], [0.45, 5.32, 5.6], [10.48, 4.6, 1.01], [7.62, 10.36, 7.13], [8.4, 3.41, 2.21], [9.31, 9.81, 9.05], [7.31, 7.86, 2.75], [4.64, 7.65, 10.06], [2.45, 10.99, 2.85], [6.34, 11.01, 10.94], [8.0, 4.65, 11.31], [6.94, 0.2, 4.96], [3.7, 9.33, 5.36], [4.95, 0.08, 3.2], [2.32, 9.46, 7.55], [3.68, 2.27, 5.24], [11.02, 9.32, 11.13]], "Si": [[8.26, 10.85, 5.7], [5.11, 5.52, 4.82], [6.55, 0.29, 3.35], [8.9, 4.66, 1.32], [9.69, 6.67, 8.44], [0.07, 4.11, 11.15], [6.95, 2.79, 1.82], [9.69, 8.95, 10.37], [1.68, 9.58, 2.38], [3.02, 2.18, 6.85], [9.55, 3.5, 8.93], [3.22, 8.44, 6.69], [5.05, 8.83, 9.0], [1.17, 6.58, 9.21], [5.86, 7.99, 2.0], [4.6, 2.97, 9.22], [6.95, 9.53, 10.92], [3.82, 8.42, 4.02], [3.69, 0.51, 2.28], [2.69, 10.74, 8.56], [7.8, 6.46, 3.47], [2.36, 4.45, 10.68], [3.24, 6.93, 10.19], [5.31, 5.1, 2.48], [4.8, 0.08, 10.6], [9.45, 2.36, 6.27], [0.75, 3.67, 5.62], [7.14, 3.43, 10.51], [1.28, 9.47, 10.7], [0.61, 6.76, 6.41], [8.06, 9.2, 8.16], [9.23, 8.03, 5.7], [3.19, 3.07, 3.89]]}}, "density": {"method": "The volume that VASP's r²SCAN+rVV10 gave after the learned potential's quench.", "known_error": "It was 4% from the measured density (root mean square) in 45 oxide glasses and dense films.", "g_per_cm3": 2.46}, "thermal_conductivity": {"method": "Calculated by the harmonic theory of Allen and Feldman, in r²SCAN+rVV10 without spin, by our plane-wave PAW DFT code. That relaxed the cell's atoms again at its volume, to 0.003 eV/Å, and found its force constants by perturbation theory, at 500 eV and Γ. They were interpolated to 4×4×4 wavevectors, with the long-ranged forces of the Born charges. A mode's diffusivity sums its couplings to the others by the heat flux, and we gave that sum's delta function a Gaussian's standard deviation of 1.5 meV, which is four spacings of the lower half of the modes. The modes have Bose–Einstein statistics, and the structure is frozen at every temperature. Anharmonicity, the long free paths of sound waves, any electrons' heat and a film's interfaces are left out.", "known_error": "It usually reads low, and it failed its check on films. For about 55 bulk oxide glasses at room temperature, it gave a median 0.8 of the measured value, and 0.65 to 1.1 for eight in ten. About a quarter of those were measured as diffusivities, which we multiplied by our own heat capacities. For 19 oxide and nitride films the median was 0.8 too, but that range was 0.5 to 1.6, and it predicted the changes between one laboratory's films no better than assuming none. In–Zn and In–Ga–Zn oxides read 0.45 to 0.75, and no oxide of Hf or Zr could be checked. Other temperatures are nearly unchecked, and the cold values can be much lower still, as Si₃N₄'s was at 100 K.", "at_300_k_w_per_m_k": 0.893, "along_x_y_and_z_at_300_k_w_per_m_k": [0.951, 0.899, 0.83], "by_temperature_w_per_m_k": {"100 K": 0.417, "150 K": 0.6, "200 K": 0.729, "250 K": 0.823, "300 K": 0.893, "400 K": 0.99, "500 K": 1.05, "600 K": 1.09}}, "dielectric_response": {"method": "Perturbation theory in r²SCAN+rVV10 by our DFT code, on a shifted 2×2×2 mesh, with the ions' part from the harmonic modes at Γ. One soft mode can dominate that part in a cell.", "known_error": "These weren't themselves checked against measurements. In 356 oxide cells both constants were a median 2% above those of a method in VASP, whose static constant erred by about 25% against measured oxides. That one was 1.6 to 1.8 times too high for five of nine films with much La or Zr, and only 0.4 to 0.6 of the four highest measured constants, those of Nb₂O₅, SrTa₂O₆, LaLuO₃ and a bismuth borate.", "electronic_dielectric_constant": 2.6, "static_dielectric_constant": 5.73, "mean_born_charges_e": {"Ca": 2.3, "N": -2.08, "O": -1.74, "Si": 3.12}}, "run_times": ["r²SCAN+rVV10 relaxation, perturbation theory with a field and Allen–Feldman sums in our DFT code (103 atoms): 440 s on 16 vCPUs (AMD EPYC)."]}